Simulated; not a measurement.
{"formula": "NaSnP", "space_group": "P6_3mc", "property": "relaxed structure and formation energy", "method": {"name": "r²SCAN+rVV10", "program": "dft", "known_error": "On layered crystals in our tests, it missed measured formation enthalpies by 0.08 eV per atom and volumes by 1.9% on average. Its competing phases and elements may have used one too. Put on one zero, their energies agreed within 0.13 meV per atom in nine of ten, but about one magnetic run in fifty ended in another state."}, "notes": ["A learned potential took the relaxation's first steps, and DFT finished it. No distortion of lower symmetry was looked for, except any that an order of spins or orbitals brings, so the crystal may be unstable against one.", "The values with spin–orbit coupling rest on a further run, with no atom moved. All the others leave it out.", "The hull is built from a list of measured and predicted phases of these elements, in the same method. Most of those were relaxed by a learned potential and then loosely by DFT, which in a few left the potential's cell as it was.", "The formation energy is relative to bcc Na, grey Sn and black P (measured enthalpies usually start from red P or else from white P, which lies higher).", "Our list of phases has no other structure of this formula, so none was compared."], "caution": "Some of these results are doubtful; see the notes after them.", "structure": {"cell": {"a": 3.887, "c": 11.529}, "sites": [["Na", "2b", "1/3", "2/3", 0], ["Sn", "2a", 0, 0, 0.2215], ["P", "2b", "1/3", "2/3", 0.3353]], "relaxed_in": "r²SCAN+rVV10", "before_relaxation": {"source": "a calculated one from the Materials Project", "space_group": "P6_3mc", "cell": {"a": 3.902, "c": 11.601}, "sites": [["Na", "2b", "1/3", "2/3", 0], ["Sn", "2a", 0, 0, 0.2226], ["P", "2b", "1/3", "2/3", 0.3353]]}}, "values": {"formation_energy_eV_per_atom": -0.394, "energy_above_hull_meV_per_atom": 0, "cohesive_energy_eV_per_atom": 3.11, "band_gap_eV": 0.84, "gap_is_direct": false, "least_direct_gap_eV": 1.61, "density_g_per_cm3": 3.8, "volume_Å3_per_atom": 25.15, "magnetic_order": "none", "formation_energy_with_spin_orbit_eV_per_atom": -0.392, "band_gap_with_spin_orbit_eV": 0.81, "least_direct_gap_with_spin_orbit_eV": 1.6, "dimensions_of_bonding": 2, "is_polar": true, "nearest_neighbours_Å": {"Sn–P": 2.6, "Na–P": 2.94}, "neighbours": {"Na": "3 P at 2.94 Å [NaP₃, with angles of 83°]", "Sn": "3 P at 2.60 Å [SnP₃ trigonal pyramid]", "P": "3 Sn at 2.60 Å and 3 Na at 2.94 Å [PSn₃Na₃ octahedron, angles 83 to 97°]"}, "shortest_distances_of_other_pairs_Å": {"Na–Sn": 3.4, "Na–Na": 3.89, "Sn–Sn": 3.89}, "lowest_mixture_of_other_formulas": [{"formula": "NaSn2P2", "space_group": "R-3m", "share_of_atoms": 0.476, "formation_energy_eV_per_atom": -0.296, "structure_is_by_analogy": true}, {"formula": "Na5SnP3", "space_group": "P2_1/c", "share_of_atoms": 0.429, "formation_energy_eV_per_atom": -0.497, "structure_is_from": "the Materials Project"}, {"formula": "Sn", "share_of_atoms": 0.095}], "energy_above_that_mixture_meV_per_atom": -40}, "measured": ["The measured optical gap is 0.95 eV, from a Tauc plot for an indirect gap, at an unstated temperature, by diffuse reflectance, taken here to be of the form with space group P6_3mc (Arguilla et al., Journal of Materials Chemistry C, 2017)."], "notes_on_the_results": {"notes": ["Through its 3 P, Na shares edges with 3 Sn, and corners with 6 Na (Na–P–Na 83°) and 3 Sn. Through its 3 P, Sn shares edges with 3 Na, and corners with 3 Na and 6 Sn (Sn–P–Sn 97°).", "The strongest bonds, judged by their lengths, form layers, and the shortest contact between those is Na–Sn at 3.40 Å.", "The relaxed crystal is itself among the listed phases, one from the Materials Project, and the Materials Project or the COD lists a sample in its space group.", "No moments survive from a start with parallel spins.", "The band gap is indirect, from a point near k = (0.06, 0.05, 0) to a point near k = (0.4, 0, 0). The least direct gap lies at Γ. Here k is in the reciprocal axes of the conventional cell.", "At its size, the gap in r²SCAN+rVV10 is typically 20 to 40% too narrow, by our tests, and can be under half the real one."]}, "run_times": {"relaxation_and_ground_state": ["r²SCAN+rVV10 single point, 3 runs (6 atoms): from 7 s (147 k-points) to 10 s (72 k-points, spin-polarised) on 4 vCPUs (AMD EPYC), summing to 26 s.", "r²SCAN+rVV10 relaxation (6 atoms, 192 k-points, 5 steps): 11 s on 4 vCPUs (AMD EPYC).", "r²SCAN+rVV10 single point with band energies, 3 runs (6 atoms, 192 k-points): from 8 s (bands at 14 k-points) to 20 s (bands at 92 k-points) on 4 vCPUs (AMD EPYC), summing to 37 s.", "r²SCAN+rVV10+SOC single point with band energies (6 atoms, 147 k-points, bands at 12 k-points): 8 s on 16 vCPUs (AMD EPYC).", "Together these used 7.1 vCPU-minutes."]}}